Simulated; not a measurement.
{"formula": "HfCuZn11", "space_group": "C2/m", "property": "plasma frequency and Fermi velocity", "method": {"name": "r²SCAN", "program": "The DFT code and BoltzTraP2 26.3.1", "known_error": "In our tests on 28 metals, its plasma frequencies missed the measured ones by 13% in the median and were mostly too high, most of all in the magnets Fe and FeSn, at 1.7 and 2.6 times the measured."}, "notes": ["BoltzTraP2 interpolated the bands from 2529 irreducible k-points. The sums over the Fermi surface are at 300 K, without spin–orbit coupling. The plasma frequency is Drude's, unscreened. All electrons are taken to have one mean free path λ, which isn't calculated. Correlations that make electrons heavier are left out."], "values": {"plasma_frequency_eV": 5.28, "rms_fermi_velocity_1e5_m_per_s": 8.94, "resistivity_times_mean_free_path_1e-16_ohm_m2": 16.8, "lowest_plasma_frequency_eV": 4.53, "highest_plasma_frequency_eV": 6.52, "resistivity_times_mean_free_path_along_best_axis_1e-16_ohm_m2": 11.1, "resistivity_times_mean_free_path_along_worst_axis_1e-16_ohm_m2": 22.9}, "structure": {"cell": {"a": 5.024, "b": 12.143, "c": 6.555, "beta": 112.38}, "sites": [["Hf", "2a", 0, 0, 0], ["Cu", "2d", 0, 0.5, 0.5], ["Zn", "2c", 0, 0, 0.5], ["Zn", "4e", 0.25, 0.25, 0], ["Zn", "8j", 0.1033, 0.3948, 0.2138], ["Zn", "8j", 0.1848, 0.1731, 0.3535]], "relaxed_in": "r²SCAN", "starting_structure": "a calculated one from the Alexandria database"}, "ground_state": {"method": "r²SCAN", "program": "dft", "energy_above_hull_meV_per_atom": 3, "magnetic_order": "none"}, "notes_on_the_results": {"notes": ["The plasma frequency is 6.52 eV at 2° from a, 4.54 along b and 4.53 at 2° from the normal to the ab plane, with a root mean square of 5.28. On their own k-mesh, these sums have 0.19 states per eV and atom at the Fermi level.", "The resistivity times λ is 11.1 × 10⁻¹⁶ Ω m² at 2° from a, 22.6 at 2° from the normal to the ab plane and 22.9 along b, with a harmonic mean of 16.8."]}, "run_times": {"this_property": ["r²SCAN single point with band energies, 8 runs (13 atoms, 288 k-points): from 16 s (bands at 124 k-points) to 46 s (bands at 1,265 k-points) on 16 vCPUs (AMD EPYC), summing to 4.0 min.", "BoltzTraP2, band interpolation and Boltzmann transport, 4 runs (13 atoms, 5 bands): from 12 s (340 irreducible k-points) to 43 s (2,529 irreducible k-points) on 4 vCPUs (AMD EPYC), summing to 84 s.", "Together these used 69 vCPU-minutes."]}}